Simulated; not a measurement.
{"material": "LaRh₃ on GaN(0001)", "family": "contacts to nitride semiconductors", "design": {"semiconductor": "GaN", "face": "(0001)", "contact": "LaRh3"}, "name": "LaRh₃ on GaN(0001)", "semiconductor": "GaN", "semiconductor_face": "(0001)", "contact": "LaRh3", "contact_structure": "relaxed from COD 1539391", "contact_space_group": "R-3m", "spin": "none, so any magnetic order is left out", "terminating_element": null, "segregated_element": null, "method": "Periodic cells of alternating semiconductor and contact, each with two interfaces and its own orientation of the contact, which takes the strain. The learned potential PET-MAD chose each cell's endings and arrangement. Our DFT code then relaxed all but the semiconductor's middle in r²SCAN (PAW, 480 eV). A barrier joins r²SCAN's Fermi level to the bulk's HSE06 band edges through the electrostatic potential in that middle, with spin–orbit coupling in the valence edge. It is the named face's, and the interface energy is the mean of that face's and the opposite one's. The interface energy is against the bulk semiconductor and the strained contact, whose strain energy is the learned potential's, at the chemical potentials given, which are in the middle of any range that is left free, and against the pure element for any added atoms. That with no reservoir has each cell at the potentials that favour it least, of those that the two crystals allow. A relaxation has settled once its forces are under 0.12 eV/Å and the next step promises under 0.03 eV, or once they are under 0.35 eV/Å and two steps have gained under 0.03 eV.", "check_against_measurements": {"summary": "This method failed its comparison with measurements on such contacts. Against published electron barriers of 13 contacts on GaN and AlN, it was 1.16 eV off (root mean square), though studies of n-type and p-type layers differ by more than that among themselves. Within one study, the difference between two contacts was 1.00 eV off, which is worse than the 0.42 eV of predicting none. AlGaN₂, BN, most compounds and interface energies are unchecked. That comparison came before the search was made to favour stoichiometric faces, and a rerun of most of its cases was still worse than predicting none. The calculated gaps of GaN and AlN are 3.15 and 5.61 eV, against a measured 3.43 (Liu et al., MRS Proceedings) and 6.02 (Physical Review B 82, 075208, 2010). So these values are this method's, and aren't known to be a real contact's.", "properties": {}}, "notes": ["on this polar face the barrier is rough, as the potential's slope in the semiconductor's middle is followed in a straight line to the face", "every interface is clean and at 0 K; the search lets the outer 3 to 4 Å of each crystal mix, which for a reactive metal can take up most or all of the contact, as that may be only 11 Å thick", "the search is short and can miss the lowest arrangement, and the barriers have no image lowering or band bending", "the k-mesh is shifted to leave out the zone's centre, so states at a band's very edge aren't sampled; a negative barrier means that the Fermi level lies in the band, and its size is rough", "VASP supplied the band edges' small steps from the k-mesh to the true extrema, and the spin–orbit shift", "in choosing the cells, any more or less N than a stoichiometric face has was priced at whichever end of the semiconductor's range of chemical potentials favours it least", "the search could add or remove outer atoms, so the element that meets the contact needn't be the one that usually ends this face"], "electron_barrier_eV": 0.76, "hole_barrier_eV": 2.4, "hse06_band_gap_eV": 3.15, "interface_energy_J_per_m2": 1.05, "interface_energy_with_no_reservoir_J_per_m2": 1.45, "values_are": "means over the cells", "cells_without_a_result": 0, "barrier_standard_error_eV": 0.19, "barrier_standard_error_is": "from the 0.27 eV by which such a contact's cells usually scatter", "chemical_potentials_against_the_elements_eV": {"Ga": -0.65, "N": -0.65, "La": -1.1, "Rh": -0.37}, "cells": [{"contact_face": "(0001)", "contact_strains_percent": [3.9, 3.9], "area_angstrom2": 26.4, "formula": "Ga28La7N27Rh19", "electron_barrier_eV": 0.89, "hole_barrier_eV": 2.26, "interface_energy_J_per_m2": 0.97, "rough_electron_barrier_at_the_opposite_face_eV": 1.71, "k_mesh": [6, 6, 1], "largest_force_eV_per_angstrom": 0.094, "relaxation_settled": true, "thickest_mixed_layer_angstrom": 0.0, "contact_atoms": 26, "contact_atoms_over_3.6_angstrom_from_the_semiconductors": 18, "structure_from_the_learned_potential": {"lattice_angstrom": [[0.0, 5.523, 0.0], [-4.783, -2.761, 0.0], [-1.403, -2.768, 42.607]], "species": ["Rh", "Rh", "Rh", "La", "Ga", "Rh", "N", "N", "N", "Ga", "Ga", "Ga", "N", "N", "N", "Ga", "Ga", "Ga", "N", "N", "N", "Ga", "Ga", "Ga", "N", "N", "N", "Ga", "Ga", "Ga", "N", "N", "N", "Ga", "Ga", "Ga", "N", "N", "N", "Ga", "Ga", "Ga", "N", "N", "N", "Ga", "Ga", "Ga", "N", "N", "N", "Ga", "Ga", "Ga", "N", "N", "N", "Ga", "Ga", "Ga", "Rh", "Rh", "La", "Rh", "Rh", "Rh", "La", "Rh", "La", "Rh", "Rh", "Rh", "Rh", "La", "Rh", "Rh", "Rh", "Rh", "La", "Rh", "La"], "cartesian_positions_angstrom": [[-3.307, 2.766, -14.921], [-0.963, 4.165, -14.683], [-0.959, 1.38, -14.678], [-3.401, 0.019, -12.994], [-1.864, 2.78, -12.718], [-4.619, 2.767, -12.676], [-1.587, 2.762, -10.752], [-4.777, -2.76, -10.65], [-3.186, 0.002, -10.635], [-1.596, 4.602, -10.06], [0.001, 1.846, -10.047], [-3.178, 1.838, -10.04], [-1.586, 4.594, -8.105], [-0.01, 1.843, -8.099], [-3.179, 1.85, -8.093], [-3.185, -0.001, -7.475], [0.001, 0.001, -7.461], [-1.592, 2.765, -7.445], [-3.187, -0.002, -5.516], [0.002, 0.001, -5.508], [-1.594, 2.763, -5.499], [0.003, 1.842, -4.87], [-1.593, -0.917, -4.869], [-3.188, 1.838, -4.87], [0.0, 1.841, -2.917], [-1.594, -0.92, -2.917], [-3.188, 1.841, -2.917], [-3.188, 0.0, -2.277], [0.0, 0.0, -2.277], [-1.594, 2.761, -2.277], [-3.188, 0.0, -0.32], [0.0, 0.0, -0.32], [-1.594, 2.761, -0.32], [0.0, 1.841, 0.32], [-1.594, -0.92, 0.32], [-3.188, 1.841, 0.32], [0.0, 1.841, 2.277], [-1.594, -0.92, 2.277], [-3.188, 1.841, 2.277], [-3.188, 0.0, 2.917], [0.0, 0.0, 2.917], [-1.594, 2.761, 2.917], [-3.19, -0.001, 4.884], [-0.001, -0.001, 4.887], [-1.595, 2.76, 4.87], [-0.008, 1.847, 5.501], [-1.597, -0.93, 5.501], [-3.18, 1.844, 5.502], [-1.6, 4.581, 7.471], [-3.172, 1.846, 7.472], [-0.018, 1.853, 7.471], [-0.003, -0.0, 8.032], [-3.191, -0.001, 8.056], [-1.597, 2.761, 8.162], [-0.005, -0.002, 9.969], [-3.191, -0.005, 10.012], [-1.599, 2.758, 10.212], [-3.276, 1.808, 10.72], [-4.72, -0.98, 10.724], [-1.581, -0.836, 10.728], [-3.214, 0.001, 12.656], [-4.781, 2.74, 12.713], [-1.604, 2.751, 13.209], [-3.979, 1.35, 14.898], [-3.98, -1.359, 14.898], [-1.633, -0.009, 14.898], [-1.612, 2.765, 16.525], [-0.013, -0.002, 17.055], [-3.205, 0.001, 17.837], [-0.806, 4.144, 19.271], [-3.199, 2.76, 19.273], [-0.803, 1.38, 19.271], [-1.598, 2.758, 21.362], [-3.2, -0.003, 21.368], [-0.014, 0.001, 21.385], [-0.793, 4.139, 23.473], [-3.193, 2.762, 23.469], [-0.791, 1.384, 23.48], [-3.151, 0.004, 24.884], [-1.573, 2.76, 25.674], [0.043, 0.0, 26.278]]}, "structure_relaxed_in_r2scan": {"lattice_angstrom": [[0.0, 5.523, 0.0], [-4.783, -2.761, 0.0], [-1.27, -2.77, 42.654]], "species": ["Rh", "Rh", "Rh", "La", "Ga", "Rh", "N", "N", "N", "Ga", "Ga", "Ga", "N", "N", "N", "Ga", "Ga", "Ga", "N", "N", "N", "Ga", "Ga", "Ga", "N", "N", "N", "Ga", "Ga", "Ga", "N", "N", "N", "Ga", "Ga", "Ga", "N", "N", "N", "Ga", "Ga", "Ga", "N", "N", "N", "Ga", "Ga", "Ga", "N", "N", "N", "Ga", "Ga", "Ga", "N", "N", "N", "Ga", "Ga", "Ga", "Rh", "Rh", "La", "Rh", "Rh", "Rh", "La", "Rh", "La", "Rh", "Rh", "Rh", "Rh", "La", "Rh", "Rh", "Rh", "Rh", "La", "Rh", "La"], "cartesian_positions_angstrom": [[-3.411, 2.78, -15.004], [-1.08, 4.18, -14.676], [-1.076, 1.388, -14.664], [-3.488, 0.024, -12.991], [-1.974, 2.785, -12.702], [-4.575, 2.786, -12.687], [-1.568, 2.76, -10.744], [-4.752, -2.764, -10.637], [-3.173, 0.003, -10.653], [-1.577, 4.605, -10.075], [0.018, 1.838, -10.05], [-3.163, 1.838, -10.04], [-1.58, 4.594, -8.101], [0.004, 1.843, -8.089], [-3.167, 1.844, -8.081], [-3.174, -0.004, -7.472], [0.01, -0.002, -7.468], [-1.581, 2.764, -7.45], [-3.182, -0.002, -5.508], [0.006, -0.001, -5.506], [-1.587, 2.762, -5.496], [0.007, 1.84, -4.874], [-1.589, -0.919, -4.873], [-3.184, 1.839, -4.876], [0.0, 1.841, -2.917], [-1.594, -0.92, -2.917], [-3.188, 1.841, -2.917], [-3.188, 0.0, -2.277], [0.0, 0.0, -2.277], [-1.594, 2.761, -2.277], [-3.188, 0.0, -0.32], [0.0, 0.0, -0.32], [-1.594, 2.761, -0.32], [0.0, 1.841, 0.32], [-1.594, -0.92, 0.32], [-3.188, 1.841, 0.32], [0.0, 1.841, 2.277], [-1.594, -0.92, 2.277], [-3.188, 1.841, 2.277], [-3.188, 0.0, 2.917], [0.0, 0.0, 2.917], [-1.594, 2.761, 2.917], [-3.19, -0.001, 4.879], [-0.001, -0.002, 4.879], [-1.596, 2.76, 4.86], [-0.013, 1.846, 5.507], [-1.596, -0.934, 5.508], [-3.18, 1.846, 5.508], [-1.596, 4.576, 7.464], [-3.171, 1.85, 7.465], [-0.025, 1.85, 7.462], [-0.003, -0.001, 8.05], [-3.193, -0.005, 8.052], [-1.597, 2.759, 8.191], [-0.002, 0.001, 9.974], [-3.195, -0.01, 9.972], [-1.6, 2.758, 10.224], [-3.283, 1.788, 10.745], [-4.702, -0.977, 10.769], [-1.594, -0.821, 10.754], [-3.189, 0.058, 12.665], [-4.83, 2.725, 12.719], [-1.612, 2.762, 13.24], [-3.984, 1.332, 14.924], [-3.978, -1.372, 14.934], [-1.647, 0.006, 14.919], [-1.608, 2.756, 16.56], [-0.017, -0.018, 17.025], [-3.207, -0.009, 17.84], [-0.808, 4.158, 19.32], [-3.234, 2.754, 19.291], [-0.805, 1.359, 19.277], [-1.621, 2.711, 21.352], [-3.207, -0.002, 21.404], [-0.006, 0.054, 21.424], [-0.809, 4.131, 23.467], [-3.168, 2.751, 23.481], [-0.813, 1.394, 23.508], [-3.167, -0.001, 24.965], [-1.63, 2.772, 25.722], [0.032, 0.002, 26.303]]}}, {"contact_face": "(01-12)", "contact_strains_percent": [3.9, 2.0], "area_angstrom2": 52.8, "formula": "Ga55La11N54Rh28", "electron_barrier_eV": 0.62, "hole_barrier_eV": 2.54, "interface_energy_J_per_m2": 1.14, "rough_electron_barrier_at_the_opposite_face_eV": 1.56, "k_mesh": [6, 4, 1], "largest_force_eV_per_angstrom": 0.086, "relaxation_settled": true, "thickest_mixed_layer_angstrom": 0.0, "contact_atoms": 39, "contact_atoms_over_3.6_angstrom_from_the_semiconductors": 25, "structure_from_the_learned_potential": {"lattice_angstrom": [[0.0, 5.523, 0.0], [-9.565, 0.0, 0.0], [4.755, -0.281, 37.922]], "species": ["Rh", "La", "Rh", "Rh", "Rh", "Rh", "Rh", "Rh", "La", "La", "Rh", "La", "Ga", "N", "N", "N", "N", "N", "N", "Ga", "Ga", "Ga", "Ga", "Ga", "Ga", "N", "N", "N", "N", "N", "N", "Ga", "Ga", "Ga", "Ga", "Ga", "Ga", "N", "N", "N", "N", "N", "N", "Ga", "Ga", "Ga", "Ga", "Ga", "Ga", "N", "N", "N", "N", "N", "N", "Ga", "Ga", "Ga", "Ga", "Ga", "Ga", "N", "N", "N", "N", "N", "N", "Ga", "Ga", "Ga", "Ga", "Ga", "Ga", "N", "N", "N", "N", "N", "N", "Ga", "Ga", "Ga", "Ga", "Ga", "Ga", "N", "N", "N", "N", "N", "N", "Ga", "Ga", "Ga", "Ga", "Ga", "Ga", "N", "Ga", "N", "N", "N", "N", "Ga", "N", "Ga", "Ga", "Ga", "Ga", "N", "Ga", "Ga", "N", "N", "N", "N", "Ga", "Ga", "N", "Ga", "Ga", "Rh", "La", "Rh", "La", "Rh", "Rh", "Rh", "Rh", "Rh", "Rh", "La", "Rh", "La", "Rh", "Rh", "La", "Rh", "Rh", "Rh", "Rh", "Rh", "Rh", "La", "Rh", "La", "Rh", "Rh"], "cartesian_positions_angstrom": [[-7.104, 3.169, -16.014], [-3.008, 0.553, -15.947], [-9.468, 4.695, -15.736], [-9.553, 2.009, -15.715], [-1.966, 3.453, -14.715], [-5.496, 4.654, -14.578], [-5.401, 1.835, -14.524], [-7.756, 0.636, -14.469], [-7.971, 3.336, -13.199], [-0.937, 0.703, -12.894], [-3.65, 0.374, -12.916], [-3.589, 3.179, -12.602], [-6.144, 0.429, -12.545], [-7.968, 2.791, -10.743], [-0.005, -0.01, -10.765], [-1.606, 2.686, -10.797], [-3.17, 5.489, -10.756], [-6.376, 0.045, -10.668], [-4.758, 2.779, -10.564], [-7.996, 4.625, -10.071], [0.018, 1.857, -10.076], [-1.568, 4.526, -10.106], [-6.388, 1.918, -10.026], [-4.778, 4.628, -10.003], [-3.158, 1.775, -9.98], [-7.968, 4.611, -8.115], [-9.56, 1.842, -8.12], [-1.595, 4.587, -8.139], [-6.386, 1.849, -8.078], [-4.782, 4.621, -8.067], [-3.174, 1.822, -8.054], [-9.569, 0.0, -7.484], [-7.976, 2.772, -7.463], [-6.385, 0.012, -7.449], [-4.782, 2.762, -7.461], [-1.58, 2.759, -7.459], [-3.172, 5.507, -7.439], [-6.379, 0.001, -5.501], [-7.974, 2.766, -5.51], [-3.182, -0.006, -5.496], [-4.78, 2.76, -5.506], [-0.002, 0.001, -5.523], [-1.589, 2.763, -5.509], [-7.974, 4.605, -4.87], [0.003, 1.84, -4.871], [-4.783, 4.601, -4.867], [-6.377, 1.845, -4.87], [-1.587, 4.601, -4.865], [-3.185, 1.841, -4.87], [-7.971, 4.602, -2.917], [0.0, 1.841, -2.917], [-4.783, 4.602, -2.917], [-6.377, 1.841, -2.917], [-1.594, 4.602, -2.917], [-3.188, 1.841, -2.917], [-6.377, 0.0, -2.277], [-7.971, 2.761, -2.277], [-3.188, 0.0, -2.277], [-4.783, 2.761, -2.277], [0.0, 0.0, -2.277], [-1.594, 2.761, -2.277], [-6.377, 0.0, -0.32], [-7.971, 2.761, -0.32], [-3.188, 0.0, -0.32], [-4.783, 2.761, -0.32], [0.0, 0.0, -0.32], [-1.594, 2.761, -0.32], [-7.971, 4.602, 0.32], [0.0, 1.841, 0.32], [-4.783, 4.602, 0.32], [-6.377, 1.841, 0.32], [-1.594, 4.602, 0.32], [-3.188, 1.841, 0.32], [-7.971, 4.602, 2.277], [0.0, 1.841, 2.277], [-4.783, 4.602, 2.277], [-6.377, 1.841, 2.277], [-1.594, 4.602, 2.277], [-3.188, 1.841, 2.277], [-6.377, 0.0, 2.917], [-7.971, 2.761, 2.917], [-3.188, 0.0, 2.917], [-4.783, 2.761, 2.917], [0.0, 0.0, 2.917], [-1.594, 2.761, 2.917], [-6.389, -0.014, 4.889], [-7.98, 2.771, 4.898], [-3.182, 0.0, 4.869], [-4.773, 2.76, 4.877], [0.002, -0.008, 4.897], [-1.596, 2.768, 4.875], [-7.98, 4.607, 5.543], [-0.017, 1.837, 5.487], [-4.77, 4.609, 5.486], [-6.374, 1.838, 5.459], [-1.602, 4.603, 5.513], [-3.175, 1.832, 5.505], [-6.37, 1.829, 7.405], [-9.668, 5.576, 8.146], [-1.615, 4.614, 7.482], [-3.16, 1.825, 7.462], [-4.759, 4.614, 7.446], [-0.034, 1.835, 7.442], [-4.771, 2.759, 7.995], [-7.986, 4.608, 7.637], [-7.98, 2.651, 8.032], [-1.591, 2.788, 8.118], [-6.294, 0.036, 8.077], [-3.191, -0.001, 8.164], [-4.785, 2.71, 9.885], [-7.981, 4.544, 9.997], [-0.047, 1.983, 10.934], [-1.569, 2.805, 10.051], [-7.986, 2.671, 9.996], [-3.206, -0.012, 10.169], [-6.351, 0.006, 10.123], [-3.172, 1.871, 10.615], [-4.798, 4.423, 10.766], [-9.593, 0.037, 10.207], [-6.332, 1.924, 10.769], [-1.642, 4.579, 10.993], [-3.412, 3.179, 12.691], [-8.103, -0.041, 12.798], [-5.926, 2.941, 13.032], [-4.41, 0.396, 13.535], [-1.284, 4.372, 13.582], [-1.383, 1.64, 13.499], [-8.661, 2.824, 13.469], [-6.918, 4.328, 15.095], [-6.869, 1.595, 15.075], [-9.269, 0.341, 15.213], [-3.611, 3.079, 15.505], [-2.282, 0.287, 15.638], [-0.129, 3.059, 16.475], [-4.946, 0.249, 16.474], [-7.587, 0.236, 17.256], [-6.275, 3.004, 17.657], [-0.667, 0.29, 17.754], [-2.969, 4.435, 17.912], [-3.014, 1.598, 17.902], [-8.592, 4.372, 19.272], [-8.545, 1.64, 19.275], [-1.304, 2.964, 19.409], [-5.292, 0.268, 19.567], [-3.964, 3.038, 19.934], [-1.728, 0.166, 20.594], [-6.611, 3.034, 20.612], [-9.18, 2.974, 21.478]]}, "structure_relaxed_in_r2scan": {"lattice_angstrom": [[0.0, 5.523, 0.0], [-9.565, 0.0, 0.0], [4.803, -0.305, 37.886]], "species": ["Rh", "La", "Rh", "Rh", "Rh", "Rh", "Rh", "Rh", "La", "La", "Rh", "La", "Ga", "N", "N", "N", "N", "N", "N", "Ga", "Ga", "Ga", "Ga", "Ga", "Ga", "N", "N", "N", "N", "N", "N", "Ga", "Ga", "Ga", "Ga", "Ga", "Ga", "N", "N", "N", "N", "N", "N", "Ga", "Ga", "Ga", "Ga", "Ga", "Ga", "N", "N", "N", "N", "N", "N", "Ga", "Ga", "Ga", "Ga", "Ga", "Ga", "N", "N", "N", "N", "N", "N", "Ga", "Ga", "Ga", "Ga", "Ga", "Ga", "N", "N", "N", "N", "N", "N", "Ga", "Ga", "Ga", "Ga", "Ga", "Ga", "N", "N", "N", "N", "N", "N", "Ga", "Ga", "Ga", "Ga", "Ga", "Ga", "N", "Ga", "N", "N", "N", "N", "Ga", "N", "Ga", "Ga", "Ga", "Ga", "N", "Ga", "Ga", "N", "N", "N", "N", "Ga", "Ga", "N", "Ga", "Ga", "Rh", "La", "Rh", "La", "Rh", "Rh", "Rh", "Rh", "Rh", "Rh", "La", "Rh", "La", "Rh", "Rh", "La", "Rh", "Rh", "Rh", "Rh", "Rh", "Rh", "La", "Rh", "La", "Rh", "Rh"], "cartesian_positions_angstrom": [[-7.134, 3.086, -15.954], [-3.016, 0.553, -15.945], [-9.483, 4.7, -15.752], [-9.621, 2.016, -15.741], [-2.006, 3.452, -14.638], [-5.551, 4.637, -14.565], [-5.389, 1.778, -14.523], [-7.809, 0.651, -14.466], [-7.985, 3.32, -13.179], [-0.964, 0.691, -12.901], [-3.678, 0.35, -12.803], [-3.563, 3.159, -12.692], [-6.19, 0.416, -12.552], [-7.973, 2.786, -10.742], [-0.017, -0.012, -10.773], [-1.61, 2.689, -10.787], [-3.173, 5.494, -10.702], [-6.382, 0.04, -10.675], [-4.75, 2.778, -10.607], [-8.006, 4.625, -10.08], [0.01, 1.851, -10.077], [-1.58, 4.527, -10.098], [-6.381, 1.918, -10.048], [-4.779, 4.619, -10.02], [-3.162, 1.789, -9.986], [-7.97, 4.611, -8.115], [-9.56, 1.839, -8.112], [-1.592, 4.586, -8.12], [-6.382, 1.851, -8.087], [-4.785, 4.616, -8.071], [-3.178, 1.83, -8.05], [-9.569, -0.002, -7.482], [-7.974, 2.77, -7.472], [-6.385, 0.012, -7.462], [-4.783, 2.763, -7.462], [-1.581, 2.757, -7.458], [-3.176, 5.508, -7.449], [-6.38, 0.002, -5.504], [-7.972, 2.765, -5.511], [-3.183, -0.006, -5.497], [-4.782, 2.762, -5.502], [-0.001, 0.001, -5.518], [-1.589, 2.761, -5.503], [-7.974, 4.604, -4.875], [0.003, 1.84, -4.875], [-4.784, 4.603, -4.873], [-6.378, 1.844, -4.875], [-1.589, 4.601, -4.871], [-3.186, 1.84, -4.875], [-7.971, 4.602, -2.917], [0.0, 1.841, -2.917], [-4.783, 4.602, -2.917], [-6.377, 1.841, -2.917], [-1.594, 4.602, -2.917], [-3.188, 1.841, -2.917], [-6.377, 0.0, -2.277], [-7.971, 2.761, -2.277], [-3.188, 0.0, -2.277], [-4.783, 2.761, -2.277], [0.0, 0.0, -2.277], [-1.594, 2.761, -2.277], [-6.377, 0.0, -0.32], [-7.971, 2.761, -0.32], [-3.188, 0.0, -0.32], [-4.783, 2.761, -0.32], [0.0, 0.0, -0.32], [-1.594, 2.761, -0.32], [-7.971, 4.602, 0.32], [0.0, 1.841, 0.32], [-4.783, 4.602, 0.32], [-6.377, 1.841, 0.32], [-1.594, 4.602, 0.32], [-3.188, 1.841, 0.32], [-7.971, 4.602, 2.277], [0.0, 1.841, 2.277], [-4.783, 4.602, 2.277], [-6.377, 1.841, 2.277], [-1.594, 4.602, 2.277], [-3.188, 1.841, 2.277], [-6.377, 0.0, 2.917], [-7.971, 2.761, 2.917], [-3.188, 0.0, 2.917], [-4.783, 2.761, 2.917], [0.0, 0.0, 2.917], [-1.594, 2.761, 2.917], [-6.383, -0.012, 4.877], [-7.976, 2.774, 4.887], [-3.177, 0.001, 4.863], [-4.77, 2.762, 4.872], [0.005, -0.005, 4.885], [-1.59, 2.77, 4.87], [-7.976, 4.611, 5.546], [-0.01, 1.838, 5.497], [-4.767, 4.612, 5.494], [-6.372, 1.838, 5.467], [-1.596, 4.606, 5.524], [-3.169, 1.833, 5.509], [-6.365, 1.832, 7.402], [-9.651, 5.574, 8.165], [-1.604, 4.613, 7.485], [-3.153, 1.83, 7.453], [-4.752, 4.622, 7.442], [-0.023, 1.836, 7.444], [-4.763, 2.762, 8.009], [-7.979, 4.615, 7.586], [-7.971, 2.67, 8.041], [-1.585, 2.782, 8.137], [-6.294, 0.036, 8.093], [-3.182, 0.007, 8.177], [-4.777, 2.709, 9.885], [-7.967, 4.551, 10.059], [-0.031, 1.986, 10.962], [-1.558, 2.794, 10.062], [-7.976, 2.682, 9.989], [-3.196, -0.008, 10.154], [-6.342, 0.008, 10.109], [-3.171, 1.871, 10.67], [-4.784, 4.42, 10.798], [-9.584, 0.035, 10.206], [-6.322, 1.925, 10.781], [-1.65, 4.57, 10.997], [-3.474, 3.216, 12.702], [-8.154, -0.102, 12.884], [-6.015, 2.926, 13.052], [-4.516, 0.45, 13.566], [-1.275, 4.387, 13.552], [-1.512, 1.637, 13.519], [-8.697, 2.67, 13.448], [-7.001, 4.246, 15.157], [-6.911, 1.563, 15.122], [-9.362, 0.403, 15.277], [-3.689, 3.118, 15.47], [-2.343, 0.321, 15.66], [-0.176, 3.084, 16.488], [-5.001, 0.248, 16.51], [-7.624, 0.241, 17.265], [-6.268, 3.002, 17.659], [-0.671, 0.328, 17.776], [-2.966, 4.433, 17.931], [-3.021, 1.604, 17.883], [-8.624, 4.362, 19.272], [-8.551, 1.66, 19.257], [-1.336, 2.93, 19.4], [-5.314, 0.263, 19.525], [-3.96, 3.006, 19.951], [-1.71, 0.141, 20.621], [-6.599, 3.056, 20.585], [-9.148, 2.94, 21.483]]}}], "notes_on_the_results": {"notes": ["the search could add or remove atoms at the chemical potentials given, as if from a reservoir, and the interface energy includes what that gained; had the two crystals been their only source, with pure elements left over, the same cells would give 1.45 J/m², or less if those elements reacted in turn"]}, "run_times": ["structure search with the learned potential PET-MAD, 2 runs (81 to 148 atoms): 772 to 777 s each on 16 vCPUs (AMD EPYC).", "r²SCAN relaxation in our DFT code, 2 runs (81 to 148 atoms): 199 to 212 s each on 16 vCPUs (AMD EPYC).", "r²SCAN single point in our DFT code (81 atoms): 776 s on 16 vCPUs (Intel Xeon).", "r²SCAN single point in our DFT code (148 atoms): 992 s on 16 vCPUs (Intel Xeon)."]}